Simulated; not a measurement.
{"formula": "Sr2YWO6", "space_group": "P2_1/c", "property": "effective masses", "method": {"name": "r²SCAN+U without spin–orbit coupling or phonons, as the bare bands' conductivity masses, averaged over each edge's carriers at 300 K", "program": "The DFT code and BoltzTraP2 26.3.1"}, "notes": ["A carrier's mass is the harmonic mean over directions.", "The distance to the next band is the least at one k-point, among the states within 0.1 eV of the edge.", "A density-of-states mass is that of one band with both spins which would hold as many carriers.", "Spin–orbit coupling on its heavy atoms can change the masses markedly.", "The moments are held in their order, which a real crystal may have lost at 300 K. Another order, even of nearly the same energy, can halve or double a heavy mass.", "These masses can depend strongly on the U, and with the same U two codes differed by a quarter in one of our tests. Real carriers in such a crystal may hop as small polarons, which are left out.", "Coordinates of k are in the reciprocal axes of the conventional cell.", "The remaining notes are on the crystal's structure and ground state.", "The gap in r²SCAN+U may be too narrow, but a U on Mo or W can also open a gap in a crystal that is really a metal.", "The magnetic orders were compared without spin–orbit coupling, which is strong on W, and can change which is lowest.", "r²SCAN+U can choose the wrong magnetic order, or give one to a crystal that really has none.", "A U can give moments to a compound with one d electron that really has none, as it does the metal SrVO₃, and VO₂, whose ions really pair."], "caution": "Some of these results are doubtful; see the notes after them.", "structure": {"cell": {"a": 5.788, "b": 5.833, "c": 10.154, "beta": 125.4}, "sites": [["Sr", "4e", 0.2477, 0.038, 0.7524], ["Y", "2a", 0, 0, 0], ["W", "2d", 0.5, 0, 0.5], ["O", "4e", 0.1936, 0.1875, 0.4654], ["O", "4e", 0.2646, 0.7192, 0.4583], ["O", "4e", 0.3391, 0.0189, 0.2639]], "relaxed_in": "r²SCAN+U (U = 3 eV on W)", "starting_structure": "a calculated one from the Alexandria database"}, "values": {"electron_mass_mₑ": 1.0, "electron_masses_by_direction_mₑ": {"along b": 0.68, "along a": 0.73, "normal to the ab plane": 30}, "electron_density_of_states_mass_mₑ": 1.3, "effective_density_of_conduction_states_at_300_K_per_cm3": 3.7e+19, "conduction_bottom_at": "Γ", "distance_to_the_next_conduction_band_of_its_spin_eV": 0.0, "distance_to_the_conduction_bottom_of_the_other_spin_eV": 0.39, "hole_mass_mₑ": 4.6, "hole_masses_by_direction_mₑ": {"at 11° from the normal to the ab plane": 3.0, "along b": 4.6, "at 11° from a": 10}, "hole_density_of_states_mass_mₑ": 3.7, "effective_density_of_valence_states_at_300_K_per_cm3": 1.7e+20, "valence_top_at": "zone-boundary point k = (0.5, 0, −1)", "distance_to_the_next_valence_band_of_its_spin_eV": 0.0, "distance_to_the_valence_top_of_the_other_spin_eV": 2.54}, "ground_state": {"method": "r²SCAN+U", "program": "dft", "energy_above_hull_meV_per_atom": 14, "magnetic_order": "ferromagnetic", "kind_of_order_is_decided_in_this_method": false}, "notes_on_the_results": {"notes": ["The remaining notes are on the crystal's structure and ground state.", "The lowest calculated mixture of competing phases rests on the fitted energy of W, with which that metal's compounds are usually off by 0.1 eV for each of its atoms, and seldom by over 0.3. Alloys and other metal-rich compounds of W are left out in r²SCAN+U, and one of them might lower the mixture.", "The magnetic order is undecided, since the lowest states are too close to rank with confidence.", "The gap depends on the order: in r²SCAN+U and on the same k-points, another state, with opposed spins and no net moment, has a gap that is 0.26 eV wider."], "on_the_method": {"known_error": "We have no test on magnets or on bands as narrow as its holes', whose masses depend strongly on the functional and the U, and whose real carriers often hop as small polarons."}}, "run_times": {"this_property": ["r²SCAN+U single point with band energies, 6 runs (20 atoms, 192 k-points, spin-polarised): from 75 s (bands at 63 k-points) to 2.6 min (bands at 320 k-points) on 16 vCPUs, summing to 12 min.", "BoltzTraP2, band interpolation and Boltzmann transport (20 atoms, 7 bands, 634 irreducible k-points): 35 s on 4 vCPUs (AMD EPYC).", "Together these used 3.3 vCPU-hours."]}}